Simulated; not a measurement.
{"formula": "RbNaYF5", "space_group": "C2/c", "property": "refractive index and optical absorption", "method": {"name": "r²SCAN by independent particles, moved to HSE06's gap, without excitons, local fields, phonons or spin–orbit coupling", "program": "dft", "known_error": "In our tests on 54 crystals with direct gaps over 1.2 eV, it missed the refractive index measured below the gap by 3% on average, while Abbe numbers were about a quarter too high, and absorption near the edge was often only half the measured."}, "notes": ["The onsets rest on HSE06's gap, which is too narrow in such halides, and leave out excitons, which lower a real edge and so take back part of that error. In our tests on five, that gap lay from 1.5 eV under the measured edge of absorption to 0.3 above it.", "The remaining notes are on the crystal's structure and ground state.", "The gap of a halide in r²SCAN is typically 25 to 35% too narrow, by our tests."], "structure": {"cell": {"a": 7.573, "b": 10.644, "c": 8.369, "beta": 112.04}, "sites": [["Rb", "4e", 0, 0.3335, 0.25], ["Na", "4e", 0, 0.6836, 0.25], ["Y", "4a", 0, 0, 0], ["F", "4e", 0, 0.0632, 0.25], ["F", "8f", 0.0921, 0.1885, 0.592], ["F", "8f", 0.2044, 0.4475, 0.9204]], "relaxed_in": "r²SCAN", "starting_structure": "a calculated one from the Alexandria database"}, "values": {"refractive_index_at_long_wavelengths": 1.37, "electronic_permittivity": 1.87, "refractive_index_at_589_nm": 1.37, "refractive_index_at_589_nm_by_polarisation": {"at 3° from c": 1.36, "along b": 1.38, "nearly perpendicular to the bc plane": 1.38}, "birefringence_at_long_wavelengths": 0.015, "birefringence_at_589_nm": 0.016, "abbe_number": 92, "onset_of_direct_absorption_at_1_per_μm_eV": 8.56, "onset_above_band_gap_eV": 0.15, "onset_of_direct_absorption_at_10_per_μm_eV": 9.47, "direct_absorption_at_589_nm_per_μm": 0, "efficiency_of_an_ideal_solar_cell_0.5_μm_thick_by_direct_absorption_percent": 0.0}, "ground_state": {"method": "r²SCAN", "program": "dft", "energy_above_hull_meV_per_atom": 74, "magnetic_order": "none"}, "notes_on_the_results": {"notes": ["Every transition is moved up by 1.31 eV, which makes the least direct gap 8.41 eV, as in HSE06. That is also its band gap.", "The transition across r²SCAN's least direct gap, at Γ, is forbidden or nearly so: its Kane energy 2|p|²/m is under 0.01 eV. The first transition at that point whose mean Kane energy is 1 eV or more lies 0.09 eV higher.", "Some polarisation reaches 1 per μm at 8.50 eV, and at 8.65 eV all of them do, a spread of 0.14 eV. The first polarisation lies perpendicular to the bc plane and the last along c, 88° apart.", "Up to 15 eV, the mean ε₂, smoothed by 0.1 eV, has peaks of 2.3 at 11.0 eV and 1.6 at 11.9 eV."]}, "run_times": {"this_property": ["HSE06 single point with band energies (16 atoms, 3×3×3 k-mesh, bands at 5 k-points): 24 s on 16 vCPUs (Intel Xeon).", "r²SCAN single point with independent-particle optics (16 atoms, 63 k-points, 144 bands, k·p interpolation between the k-points): 87 s on 4 vCPUs (Intel Xeon).", "r²SCAN single point with independent-particle optics (16 atoms, 63 k-points, 1 k-point for the optics, 54 empty bands): 34 s on 4 vCPUs (Intel Xeon).", "Together these used 14 vCPU-minutes."]}}